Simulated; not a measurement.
{"material": "amorphous Zr₀.₈B₀.₂O₁.₆₃N₀.₁₈ on monolayer MoS₂", "family": "amorphous insulators on monolayer channels", "design": {"channel": "MoS2", "host": "Zr", "guest": "B", "share": 0.2, "nitrogen": 0.1}, "what": "one periodic stack of amorphous Zr₀.₈B₀.₂O₁.₆₃N₀.₁₈ and monolayer MoS₂, with two interfaces", "formula": "Mo12Zr33B8H8N8O70S24", "method": "A stack is periodic, with one perfect trigonal prismatic sheet of 12 formula units between the two faces of a film of the insulator. The film was melted and quenched alone by the learned potential PET-MAD, with every mass set to 25 u, and four hydrogens on each face, which extra anions balance (two H₂O in an oxide). Restraints kept it within 21 Å, the anions apart, and each hydrogen on an anion near its face. That potential, with D3's dispersion, laid the sheet on the film and set the stack's height. Then r²SCAN+rVV10 relaxed its atoms for up to about eight steps at Γ, and r²SCAN at one other k-point lined up the sheet and the film's middle by the potentials at their atoms. The insulator's edges are medians over 6 cells of the glass alone, which PET-MAD quenched and r²SCAN relaxed. They are from PBE0 with 1/ε∞ of exact exchange, in one snapshot of PET-MAD's zero-point and 300 K vibrations. The sheet is cut from the 2H crystal, as r²SCAN+rVV10 relaxes that. Its edges are the free sheet's in HSE06, each moved as spin–orbit coupling moves r²SCAN's. The code is our DFT code, but for the crystal, the spin–orbit shifts and the glass's ε∞, which are VASP's.", "check_against_measurements": {"summary": "This method failed its check, against 20 barriers for holes by photoemission on MoS₂ and WS₂ of one or more layers. A change of insulator was 1.31 eV off (root mean square), where 0.5 was allowed and predicting no change gives 1.28. The values were 1.0 eV off, and the worst, one each of TiO₂ and ZnO, 2.5 eV. Three changes of channel on silica were 0.95 eV off, against 0.57. Six conduction edges by internal photoemission were from 0.4 eV too low to 1.4 eV too high. These figures are from before hydrogen was tethered to the anions in the melt. The channel's gap, which the barrier for electrons subtracts, is unchecked, as are the density, the permittivity and the bonds.", "properties": {}}, "caveats": ["The barriers rest on the dipoles of the film's faces, which the potential and the assumed amount of hydrogen set, and the standard errors leave that out. The potential feels no long-range field, and nothing keeps a film unpolarised. So a stack's barriers are for the film's middle, between faces whose own can differ by 2 eV. An insulator that is grown on a sheet may meet it quite differently, and its screening of the sheet's gap isn't included.", "A stack has a gap if r²SCAN gives it over 0.3 eV at its one k-point. The others are averaged in, and the mean is unsound if they are the majority.", "By our own rule, a cell is partly crystallised if its cations' strongest Bragg peak is over half a perfect crystal's. Glassy ones have 0.15 to 0.4 of it, and some lie between.", "The hybrid's gaps of these glasses can miss those of real films by about 2 eV either way. Silica's is 9.9 eV against a measured 8.9 (Afanas'ev and Stesmans, 2000).", "The quick quench leaves defects in some films, such as molecules of water, or silicon with under four anions."], "against_photoemission": "This very pair wasn't compared. In the check's ZrO₂ on monolayer MoS₂, the barrier for holes is 1.51 eV below one group's measured value. In the check's ZrO₂ on multilayer MoS₂, the barrier for holes is 0.23 eV above one group's measured value. Those two groups' measurements conflict by about 1.7 eV, once the calculated change with thickness is allowed for. Nitrogen moves the valence edge, and this design may miss by another amount.", "this_stack": {"electron_barrier_ev": 1.728, "hole_barrier_ev": 1.169, "r2scan_gap_at_one_k_point_ev": 2.061}, "mean_of_all_stacks": {"electron_barrier_ev": 1.737, "hole_barrier_ev": 1.161, "percent_with_a_gap": 100.0}, "partly_crystallised": false, "strongest_bragg_peak_of_the_cations": 0.248, "closest_pair_across_without_hydrogen": {"atoms": "S–O", "angstrom": 2.9}, "hydrogens_on_no_anion": 0, "oxygens_with_two_or_more_hydrogens": 2, "quench_ps": 14.1, "structure_from_learned_potential": {"lattice_angstrom": [[11.0, 0.0, 0.0], [-5.5, 9.526, 0.0], [0.0, 0.0, 23.492]], "sites_fractional": [["Mo", 0.1755, 0.6548, 0.0561], ["S", 0.8417, 0.3221, 0.9901], ["S", 0.844, 0.3224, 0.1221], ["Mo", 0.3416, 0.9875, 0.0566], ["S", 0.0092, 0.6551, 0.9906], ["S", 0.0091, 0.6553, 0.1225], ["Mo", 0.1734, 0.1544, 0.0552], ["S", 0.8422, 0.8234, 0.9908], ["S", 0.8421, 0.823, 0.123], ["Mo", 0.3405, 0.4877, 0.0555], ["S", 0.0069, 0.1546, 0.9894], ["S", 0.0088, 0.156, 0.1221], ["Mo", 0.5085, 0.8234, 0.0558], ["S", 0.1747, 0.4888, 0.9894], ["S", 0.1754, 0.4886, 0.1221], ["Mo", 0.507, 0.321, 0.0566], ["S", 0.1753, 0.9872, 0.99], ["S", 0.1748, 0.9892, 0.1224], ["Mo", 0.6764, 0.6567, 0.0567], ["S", 0.3414, 0.3212, 0.9892], ["S", 0.339, 0.3198, 0.121], ["Mo", 0.8423, 0.9893, 0.0565], ["S", 0.51, 0.6559, 0.9902], ["S", 0.508, 0.6572, 0.121], ["Mo", 0.6763, 0.1556, 0.0566], ["S", 0.3415, 0.8219, 0.9898], ["S", 0.3411, 0.8209, 0.1223], ["Mo", 0.8425, 0.4881, 0.0566], ["S", 0.5085, 0.1551, 0.9908], ["S", 0.5087, 0.1552, 0.1233], ["Mo", 0.0081, 0.8217, 0.0565], ["S", 0.6744, 0.4879, 0.9915], ["S", 0.6747, 0.4887, 0.1227], ["Mo", 0.0089, 0.3219, 0.0556], ["S", 0.6764, 0.9899, 0.9902], ["S", 0.6752, 0.9887, 0.1227], ["O", 0.4651, 0.0621, 0.3563], ["B", 0.5939, 0.5076, 0.5226], ["O", 0.1915, 0.0238, 0.4403], ["N", 0.1222, 0.7657, 0.4557], ["O", 0.1896, 0.3092, 0.2454], ["O", 0.5863, 0.3772, 0.6643], ["O", 0.7967, 0.1696, 0.7065], ["N", 0.124, 0.9458, 0.7638], ["O", 0.4119, 0.9617, 0.4604], ["O", 0.8199, 0.937, 0.7439], ["Zr", 0.7538, 0.9433, 0.5041], ["O", 0.0208, 0.8924, 0.6662], ["B", 0.4849, 0.2671, 0.7858], ["O", 0.3142, 0.7317, 0.3178], ["Zr", 0.3164, 0.7725, 0.5001], ["O", 0.1104, 0.7572, 0.7026], ["O", 0.4376, 0.7017, 0.8558], ["O", 0.4481, 0.4686, 0.2229], ["O", 0.1479, 0.152, 0.3411], ["B", 0.0575, 0.3039, 0.7966], ["O", 0.4499, 0.9276, 0.2525], ["O", 0.8176, 0.3555, 0.6125], ["O", 0.0331, 0.2774, 0.6278], ["Zr", 0.0918, 0.1699, 0.5656], ["Zr", 0.9233, 0.1044, 0.6906], ["N", 0.9628, 0.0953, 0.4896], ["O", 0.8383, 0.6554, 0.8817], ["Zr", 0.0242, 0.5448, 0.7428], ["Zr", 0.1561, 0.6708, 0.374], ["O", 0.0272, 0.9747, 0.865], ["Zr", 0.0251, 0.4544, 0.5872], ["O", 0.6953, 0.6929, 0.6591], ["O", 0.2491, 0.5483, 0.7523], ["Zr", 0.4147, 0.3448, 0.6155], ["O", 0.1554, 0.9987, 0.5629], ["O", 0.5625, 0.5367, 0.5739], ["O", 0.2284, 0.2234, 0.6483], ["O", 0.5409, 0.408, 0.788], ["N", 0.3653, 0.9417, 0.5682], ["O", 0.4452, 0.7649, 0.6746], ["O", 0.433, 0.3119, 0.3825], ["O", 0.1816, 0.8832, 0.3638], ["Zr", 0.9233, 0.6495, 0.4988], ["O", 0.9708, 0.6051, 0.3285], ["Zr", 0.6237, 0.4098, 0.4228], ["O", 0.0162, 0.3682, 0.2888], ["O", 0.3914, 0.8706, 0.7842], ["Zr", 0.6123, 0.0866, 0.4144], ["O", 0.4142, 0.6757, 0.5351], ["Zr", 0.5232, 0.4444, 0.299], ["O", 0.6092, 0.5985, 0.3721], ["O", 0.6919, 0.4196, 0.3415], ["B", 0.0745, 0.8624, 0.7131], ["O", 0.0458, 0.4564, 0.3909], ["N", 0.088, 0.2369, 0.7463], ["O", 0.0992, 0.3699, 0.5272], ["O", 0.3575, 0.4939, 0.3301], ["Zr", 0.3089, 0.4678, 0.4935], ["Zr", 0.4277, 0.7218, 0.7567], ["O", 0.0701, 0.6722, 0.8195], ["O", 0.9481, 0.6971, 0.5867], ["O", 0.4854, 0.236, 0.5665], ["B", 0.7523, 0.8008, 0.7566], ["O", 0.8203, 0.5952, 0.4255], ["O", 0.7096, 0.1521, 0.3308], ["Zr", 0.8455, 0.8074, 0.6037], ["Zr", 0.1461, 0.3417, 0.338], ["N", 0.3144, 0.6442, 0.4316], ["Zr", 0.8613, 0.3687, 0.3318], ["O", 0.6965, 0.4703, 0.5171], ["Zr", 0.691, 0.2667, 0.691], ["O", 0.8188, 0.4749, 0.7257], ["Zr", 0.6425, 0.5353, 0.7214], ["O", 0.1571, 0.6683, 0.5649], ["O", 0.1854, 0.345, 0.4305], ["O", 0.7383, 0.1356, 0.5064], ["O", 0.7484, 0.3162, 0.2472], ["O", 0.0921, 0.5095, 0.6692], ["O", 0.9169, 0.0174, 0.6099], ["O", 0.5529, 0.823, 0.3101], ["O", 0.8966, 0.866, 0.3734], ["O", 0.3501, 0.1771, 0.8108], ["B", 0.1641, 0.8904, 0.4209], ["O", 0.837, 0.7916, 0.5139], ["Zr", 0.1606, 0.8403, 0.6103], ["O", 0.4394, 0.4953, 0.6876], ["Zr", 0.3456, 0.0848, 0.5114], ["Zr", 0.3476, 0.0057, 0.7527], ["Zr", 0.5615, 0.1326, 0.2746], ["O", 0.292, 0.2748, 0.5304], ["O", 0.5481, 0.2185, 0.466], ["Zr", 0.4991, 0.6732, 0.6156], ["O", 0.6111, 0.7124, 0.7648], ["Zr", 0.9686, 0.7929, 0.8292], ["O", 0.3503, 0.9921, 0.6648], ["Zr", 0.474, 0.6785, 0.372], ["B", 0.4392, 0.8307, 0.2907], ["O", 0.9933, 0.382, 0.7908], ["Zr", 0.6865, 0.2717, 0.5456], ["Zr", 0.2138, 0.406, 0.6845], ["O", 0.3052, 0.475, 0.6018], ["O", 0.9125, 0.4458, 0.5118], ["O", 0.8251, 0.726, 0.7637], ["O", 0.7811, 0.2998, 0.4182], ["Zr", 0.9614, 0.297, 0.4554], ["Zr", 0.1456, 0.1292, 0.8124], ["O", 0.1, 0.2734, 0.8463], ["O", 0.6376, 0.909, 0.4335], ["N", 0.5377, 0.1909, 0.7548], ["B", 0.4423, 0.0183, 0.6184], ["O", 0.5831, 0.1131, 0.6223], ["O", 0.5173, 0.4984, 0.4754], ["N", 0.4368, 0.2222, 0.2754], ["Zr", 0.822, 0.668, 0.3409], ["O", 0.7115, 0.6093, 0.2711], ["O", 0.6687, 0.8415, 0.5772], ["O", 0.9438, 0.183, 0.3831], ["Zr", 0.3221, 0.1264, 0.3442], ["Zr", 0.0125, 0.0498, 0.4064], ["H", 0.7488, 0.3931, 0.2273], ["H", 0.1271, 0.3354, 0.2273], ["H", 0.2881, 0.3756, 0.2314], ["H", 0.4855, 0.5662, 0.2136], ["H", 0.0502, 0.6085, 0.8511], ["H", 0.4049, 0.7458, 0.8826], ["H", 0.7714, 0.5845, 0.9067], ["H", 0.4632, 0.6439, 0.8778]]}, "structure_after_r2scan": {"lattice_angstrom": [[11.0, 0.0, 0.0], [-5.5, 9.526, 0.0], [0.0, 0.0, 23.492]], "sites_fractional": [["Mo", 0.1891, 0.6361, 0.0521], ["S", 0.8556, 0.3029, 0.9859], ["S", 0.857, 0.3033, 0.119], ["Mo", 0.3555, 0.9695, 0.0528], ["S", 0.0219, 0.636, 0.9859], ["S", 0.0227, 0.6362, 0.119], ["Mo", 0.1884, 0.1358, 0.052], ["S", 0.856, 0.8048, 0.9868], ["S", 0.8561, 0.8034, 0.1194], ["Mo", 0.3555, 0.4689, 0.052], ["S", 0.0214, 0.1361, 0.9859], ["S", 0.0226, 0.1366, 0.119], ["Mo", 0.5226, 0.8042, 0.0516], ["S", 0.1889, 0.4694, 0.9855], ["S", 0.1899, 0.4701, 0.1186], ["Mo", 0.5212, 0.3023, 0.0532], ["S", 0.1893, 0.969, 0.9859], ["S", 0.1888, 0.9699, 0.1191], ["Mo", 0.6901, 0.637, 0.0526], ["S", 0.3556, 0.3021, 0.9856], ["S", 0.3535, 0.3015, 0.1185], ["Mo", 0.8556, 0.9702, 0.0529], ["S", 0.5236, 0.6363, 0.9857], ["S", 0.5227, 0.6384, 0.1174], ["Mo", 0.6894, 0.1369, 0.0528], ["S", 0.3551, 0.8036, 0.9855], ["S", 0.3556, 0.8022, 0.1186], ["Mo", 0.8556, 0.4692, 0.0526], ["S", 0.5223, 0.1367, 0.9866], ["S", 0.5222, 0.136, 0.1199], ["Mo", 0.0222, 0.8031, 0.0525], ["S", 0.6876, 0.4681, 0.9869], ["S", 0.6889, 0.4698, 0.1195], ["Mo", 0.0226, 0.3031, 0.0522], ["S", 0.6902, 0.9714, 0.9857], ["S", 0.6881, 0.9694, 0.1191], ["O", 0.4602, 0.0652, 0.3564], ["B", 0.5896, 0.5139, 0.5236], ["O", 0.1873, 0.0296, 0.4416], ["N", 0.119, 0.7722, 0.4569], ["O", 0.1799, 0.3066, 0.2461], ["O", 0.5834, 0.3826, 0.6667], ["O", 0.7951, 0.1743, 0.7066], ["N", 0.1161, 0.9511, 0.7653], ["O", 0.4063, 0.9682, 0.4611], ["O", 0.8174, 0.9439, 0.7462], ["Zr", 0.7501, 0.9539, 0.5073], ["O", 0.0143, 0.9007, 0.6676], ["B", 0.4823, 0.2733, 0.7866], ["O", 0.3048, 0.7351, 0.3169], ["Zr", 0.3141, 0.78, 0.5015], ["O", 0.1041, 0.7645, 0.7036], ["O", 0.4437, 0.7109, 0.8576], ["O", 0.4372, 0.4666, 0.2224], ["O", 0.1446, 0.1582, 0.3434], ["B", 0.0513, 0.3077, 0.7979], ["O", 0.4453, 0.9308, 0.2523], ["O", 0.8155, 0.3638, 0.6142], ["O", 0.0311, 0.2833, 0.6292], ["Zr", 0.088, 0.176, 0.5661], ["Zr", 0.9215, 0.1081, 0.6911], ["N", 0.9601, 0.1035, 0.4908], ["O", 0.8238, 0.6482, 0.8789], ["Zr", 0.0239, 0.5518, 0.7455], ["Zr", 0.1519, 0.6769, 0.3749], ["O", 0.0248, 0.9763, 0.8678], ["Zr", 0.0233, 0.4627, 0.5891], ["O", 0.693, 0.6986, 0.6608], ["O", 0.2454, 0.5547, 0.7544], ["Zr", 0.412, 0.3504, 0.6175], ["O", 0.1516, 0.0047, 0.5639], ["O", 0.5579, 0.5421, 0.5752], ["O", 0.2265, 0.2296, 0.6509], ["O", 0.5415, 0.4147, 0.7901], ["N", 0.3642, 0.9507, 0.5696], ["O", 0.4443, 0.7719, 0.6771], ["O", 0.4294, 0.3168, 0.3825], ["O", 0.1777, 0.8897, 0.3647], ["Zr", 0.9186, 0.6573, 0.499], ["O", 0.9657, 0.6105, 0.3298], ["Zr", 0.6194, 0.4162, 0.4232], ["O", 0.012, 0.374, 0.2898], ["O", 0.3835, 0.8745, 0.7859], ["Zr", 0.6081, 0.0937, 0.4157], ["O", 0.4111, 0.6815, 0.5366], ["Zr", 0.5182, 0.4478, 0.2986], ["O", 0.6051, 0.6024, 0.3727], ["O", 0.6881, 0.4253, 0.3422], ["B", 0.0669, 0.8682, 0.7143], ["O", 0.0416, 0.4627, 0.3918], ["N", 0.0827, 0.2423, 0.7479], ["O", 0.0962, 0.3769, 0.5287], ["O", 0.3531, 0.4988, 0.3298], ["Zr", 0.3053, 0.4746, 0.4954], ["Zr", 0.4244, 0.7285, 0.7592], ["O", 0.0695, 0.6797, 0.8225], ["O", 0.9466, 0.7043, 0.5875], ["O", 0.483, 0.2428, 0.5679], ["B", 0.7495, 0.8073, 0.7581], ["O", 0.8161, 0.6021, 0.4259], ["O", 0.7062, 0.1582, 0.3329], ["Zr", 0.8415, 0.8119, 0.6045], ["Zr", 0.1418, 0.347, 0.339], ["N", 0.3115, 0.6515, 0.4327], ["Zr", 0.8569, 0.3744, 0.3332], ["O", 0.6928, 0.4778, 0.5178], ["Zr", 0.6906, 0.2734, 0.6934], ["O", 0.8171, 0.48, 0.7283], ["Zr", 0.6406, 0.5419, 0.7231], ["O", 0.1581, 0.6762, 0.5679], ["O", 0.1834, 0.3545, 0.4319], ["O", 0.7354, 0.1445, 0.5085], ["O", 0.7436, 0.3181, 0.2475], ["O", 0.0876, 0.5136, 0.6717], ["O", 0.9115, 0.0231, 0.6091], ["O", 0.5453, 0.8286, 0.313], ["O", 0.8924, 0.8712, 0.3739], ["O", 0.3449, 0.1845, 0.8104], ["B", 0.1606, 0.8964, 0.422], ["O", 0.8332, 0.7971, 0.515], ["Zr", 0.1583, 0.848, 0.6116], ["O", 0.4365, 0.5011, 0.6888], ["Zr", 0.3424, 0.0926, 0.5123], ["Zr", 0.3418, 0.0107, 0.7539], ["Zr", 0.5574, 0.1353, 0.2755], ["O", 0.2885, 0.2809, 0.5323], ["O", 0.5443, 0.2253, 0.4671], ["Zr", 0.4951, 0.679, 0.6175], ["O", 0.6081, 0.7188, 0.7659], ["Zr", 0.9647, 0.797, 0.831], ["O", 0.3461, 0.9975, 0.6666], ["Zr", 0.4683, 0.6803, 0.3729], ["B", 0.4318, 0.8345, 0.2916], ["O", 0.9874, 0.3865, 0.7921], ["Zr", 0.6848, 0.2809, 0.5473], ["Zr", 0.2106, 0.4109, 0.6861], ["O", 0.3007, 0.4808, 0.6037], ["O", 0.9112, 0.455, 0.5136], ["O", 0.8219, 0.7319, 0.7652], ["O", 0.7779, 0.3079, 0.4198], ["Zr", 0.9596, 0.3062, 0.4567], ["Zr", 0.1408, 0.1341, 0.8149], ["O", 0.0921, 0.2755, 0.848], ["O", 0.6366, 0.9206, 0.4366], ["N", 0.5328, 0.1942, 0.7564], ["B", 0.4396, 0.026, 0.6201], ["O", 0.5801, 0.1207, 0.6248], ["O", 0.5122, 0.5039, 0.4765], ["N", 0.4321, 0.225, 0.2755], ["Zr", 0.8178, 0.674, 0.3411], ["O", 0.7044, 0.6117, 0.2714], ["O", 0.6639, 0.8447, 0.5792], ["O", 0.9414, 0.1911, 0.3843], ["Zr", 0.3179, 0.1308, 0.3448], ["Zr", 0.0068, 0.0546, 0.4074], ["H", 0.7435, 0.3936, 0.2266], ["H", 0.1165, 0.3339, 0.2293], ["H", 0.278, 0.3722, 0.2311], ["H", 0.468, 0.5632, 0.2133], ["H", 0.0536, 0.6179, 0.8545], ["H", 0.4069, 0.7497, 0.8852], ["H", 0.748, 0.553, 0.8821], ["H", 0.4852, 0.6655, 0.879]]}, "definitions": "The barrier for holes is the channel's valence edge less the insulator's, and that for electrons is the insulator's conduction edge less the channel's. By our own rule, the glass's valence edge passes over one filled level for every 20 anions, which in oxides usually puts it 0.2 to 0.7 eV under the highest, and with nitrogen can put it further. Its conduction edge passes over up to as many empty levels that are spread over fewer than ten atoms.", "run_times": ["r²SCAN and HSE06 on the channel in our DFT code, 2 runs (3 to 12 atoms): 8 to 30 s each on 16 vCPUs (AMD EPYC, Intel Xeon).", "melt, quench and vibrations of the glass with PET-MAD, 6 runs (104 atoms): 1,571 to 3,755 s each on 4 vCPUs (AMD EPYC).", "r²SCAN relaxation of the glass in our DFT code, 6 runs (104 atoms): 183 to 572 s each on 16 vCPUs (AMD EPYC).", "levels of the glass in our DFT code, once with HSE06 and twice with dielectric-dependent PBE0, 6 runs (104 atoms): 199 to 357 s each on 16 vCPUs (AMD EPYC, Intel Xeon).", "melt and quench of the film with PET-MAD, 16 runs (127 atoms): 1,242 to 2,470 s each on 4 vCPUs (AMD EPYC, Intel Xeon).", "relaxation of the sheet on the film with PET-MAD and D3, 16 runs (163 atoms): 419 to 796 s each on 4 vCPUs (AMD EPYC).", "r²SCAN+rVV10 relaxation of the stack in our DFT code, 16 runs (163 atoms): 75 to 118 s each on 16 vCPUs (AMD EPYC, Intel Xeon)."]}